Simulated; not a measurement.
{"step": "Ru(dmpd)2* → Ru(dmpd)* + dmpd*", "covered_by": "H*, 16 in the cell, or 10.1 a nm²", "abbreviations": {"dmpd": "2,4-dimethylpentadienyl, C7H11"}, "face": "Ru(0001)", "about": "Part of a network of reactions for the thermal atomic layer deposition of Ru on itself. The slab was cut from the crystal at rev-vdW-DF2's lattice (a = 2.711, c = 4.276 Å), and is 6.4 Å thick, with its lowest 50% of atoms held. In rev-vdW-DF2's tests of this slab with Cl, CO and an adatom, a finer k-mesh than the energies' moved an energy of adsorption by up to 0.01 eV (0.5%), a wider cell (where the site was the same) by 0.01 eV (0.6%), and more held layers by 0.07 eV (3.3%), where the percentages are of those energies' mean size.", "method": "Plane-wave PAW DFT in our DFT code. rev-vdW-DF2 made the structures and vibrations, from starts that learned potentials proposed, and r²SCAN+rVV10, optB88-vdW and RPBE are single points on those structures. optB88-vdW is close kin to rev-vdW-DF2, so their agreement shows little. RPBE has no dispersion, so it binds large fragments too weakly, to the slab and to each other. A star marks what is adsorbed. Energies are electronic, with no zero-point energy unless they say so. PET-MAD ran with D3 dispersion. The slab is Ru100, with its lowest 50 atoms held, in a cell of 1.59 nm² by 27.5 Å, with a dipole correction. Its k-mesh is 2×2 shifted for structures and 3×3 shifted for energies, which are extrapolated from a Gaussian smearing of 0.2 eV. Each energy had a search for lower electronic states. rev-vdW-DF2's also tested for a magnet, and the other methods have spin only where it found one. In a bond or a structure the slab's atoms are marked (s) and the layer's (l), and z is from the slab's highest atom under the layer alone. Atoms count as bonded within 1.22 times the sum of their covalent radii plus 0.1 Å, and hollows of different stacking aren't told apart. Wavenumbers are with the slab held still, so by the reduced mass the stretch of a bond to one of its atoms is too low, by up to about half where that atom is much the lighter. The layer is held still too, so the stretch of a heavy atom's bond to one of its light atoms can be several times too low. The layer's copies are spectators, and whatever the equation names is added to them. Every structure has that same count, which stay whole on the slab but are arranged anew, and its energy is taken against the layer alone, as its own search arranged it, which needn't be the lowest way. What is added can squeeze the spectators into the rest of a small cell, which can cost more than on a wide face at this coverage. Only a metal atom that is added, bare or in a complex, may bond to spectators, and not if one of its ligands is their like. Any other bond to one counts as another species, and so as another step. Whether such a layer would form, or last at a process's temperature, isn't tested here. Each reactant and product is at its lowest found, in a cell of its own with the whole layer. But Ru(dmpd)2* was sought by landing the free molecule, so a lower form may lie behind a barrier. A path may pass through such a form, and the values still count from the given one.", "the_layer_alone_in_rev-vdW-DF2": {"copies_by_their_bonds": {"H to 3 Ru": 16}}, "search": "The learned potential PET-MAD began 32 scans, tried tops in 96 further arrangements of the spectators, and refined the lowest. A further search put DFT's top on the clean face among the spectators. Another search began from a low pose of Ru(dmpd)2* that DFT had relaxed. DFT tried only the lowest few paths, and a lower one may exist. Moves between sites, of the spectators too, are taken to be faster than the step.", "known_errors": ["Against 15 barriers of small molecules on Ru, Rh, Ir and NiAl, derived from measurements (three are those of functionals that match molecular beams, one of them RPBE), the mean absolute error was 0.41 eV (46% of the mean size) in rev-vdW-DF2, 0.50 (55%) in r²SCAN+rVV10, 0.35 (39%) in optB88-vdW and 0.16 (18%) in RPBE. On average rev-vdW-DF2 put the 7 from the gas 0.56 eV (77%) too low, the 5 splittings on the surface 0.29 eV (31%) too low and the 3 recombinations 0.28 eV (22%) too high. In rev-vdW-DF2, 29 differences between them of over 0.2 eV (0.87 on average) were 58% off, and 86% had the right sign. So rev-vdW-DF2 missed our pass mark (0.2 eV and 25%, with differences under 50% off and 85% right in sign). RPBE met it. Trends between faces are barely tested. No measured case had a halogen, a precursor or a large ligand, or was on Mo or a silicide.", "In all 26 whole reactions that were checked against tabulated enthalpies (of metal halides, carbonyls and RuO₄), all four methods put the way from the gaseous precursor to the film too far uphill, by a mean 1.6 to 1.9 eV a molecule (47% to 57% of the mean size). Their spread doesn't show this error, and how it's shared among the steps is unknown.", "That check is of clean faces. Among spectators only two values were checked, water's binding among O on Ru and CO's barrier to burning among O on Rh (with 0.44 of a layer, against the measured 0.5), and the mean absolute error was 0.18 eV (20% of the mean size) in rev-vdW-DF2, 0.33 (37%) in r²SCAN+rVV10, 0.18 (21%) in optB88-vdW and 0.27 (30%) in RPBE. These are too few for a pass.", "A lower arrangement may exist. A fragment that is no step's reactant has seldom had such a start.", "It found one for 1 of the 2 that had none.", "In 14 random cases with no spin in the narrower cells, VASP's r²SCAN+rVV10 gave the saddles' heights over their two ends within 0.008 eV of this program's on average (1.0% of their mean size), and 0.04 eV at worst."], "outcome": "On the lowest proposed path DFT couldn't converge this step's saddle, so the barrier is only an estimate, which may be too high or too low. The top is no stationary point: DFT relaxed it with its reacting coordinates held where PET-MAD's path was highest, and with springs on any other bond within the adsorbate that was about to part. Its distances from the slab were held too, as a first relaxation slid away from that point or was otherwise unsound. ", "in_rev-vdW-DF2": {"apart": {"Ru(dmpd)2*": "C to 1 Ru; C to 3 Ru"}, "at_the_top": {"bonds_to_the_slab_Å": {"H21–Ru(s)": [1.92], "C30–Ru(s)": [2.19], "C31–Ru(s)": [2.19, 2.42, 2.5]}, "own_bonds_Å": {"Ru1–C2": 2.06, "Ru1–C5": 2.21, "C2–C5": 1.45, "C5–C6": 1.51, "Ru1–C10": 2.2, "C5–C10": 1.41, "Ru1–C12": 2.11, "C10–C12": 1.45, "Ru1–C13": 2.1, "C12–C13": 1.44, "C12–C16": 1.5, "Ru1–C20": 2.1, "C20–H21": 1.15, "C20–C23": 1.45, "C23–C24": 1.5, "C23–C28": 1.39, "C28–C30": 1.44, "C30–C31": 1.46, "C30–C34": 1.51}, "bader_charge_e": -0.09, "bader_charges_e": {"Ru1": 0.64, "C2": -0.1, "C5": -0.06, "C6": 0.03, "C10": -0.1, "C12": -0.07, "C13": -0.09, "C16": 0.02, "C20": -0.27, "C23": -0.01, "C24": 0.02, "C28": -0.06, "C30": -0.08, "C31": -0.27, "C34": 0.01}, "work_function_eV": {"the_layer_alone": 5.28, "with_it": 4.09}, "wavenumbers_cm-1": "90i 39i 28 35 51 56 68 75 87 124 150 157 168 181 187 192 201 222 231 268 302 310 334 358 372 394 401 423 440 463 485 499 513 528 539 581 594 637 744 769 802 805 807 839 852 870 898 920 935 950 963 975 983 986 990 992 999 1004 1005 1011 1024 1046 1074 1133 1174 1187 1235 1265 1304 1323 1339 1347 1348 1351 1356 1358 1362 1395 1413 1417 1423 1426 1427 1432 1435 1442 1465 1478 1485 2308 2495 2657 2823 2897 2910 2923 2926 2961 2971 2981 2989 2990 2995 3005 3011 3024 3029 3035 3038 3040 3066", "to_the_nearest_spectators_Å": ["H17–H(l) 2.25", "H19–H(l) 2.37", "H26–H(l) 2.52"]}}, "notes": ["The clean face's top is no saddle.", "The two faces' tops are bound in unlike ways, so their difference includes a change of path.", "In RPBE the reactant lies above the free molecule at this structure, so barriers and rates from that state mean little there."], "doubts": ["The barrier to getting through the layer from the gas has no estimate here, and may be what limits this step."], "run_times": ["a search for a fragment's layers with the learned potential PET-MAD (138 atoms): 2,236 s on 16 vCPUs (AMD EPYC).", "anneals by molecular dynamics, and relaxations with a learned potential, and not DFT (116 atoms): 110 s on one shared H100.", "relaxations with a learned potential, and not DFT (116 atoms): 1 s on one shared H100.", "rev-vdW-DF2 relaxation of a slab in our DFT code, 5 runs (116 atoms): 65 to 270 s each on 16 vCPUs (AMD EPYC, Intel Xeon).", "rev-vdW-DF2 single point on a slab in our DFT code, with a search for lower electronic states, 4 runs (116 to 153 atoms): 39 to 2,048 s each on 16 vCPUs (AMD EPYC, Intel Xeon).", "a search for a fragment's poses with the learned potential PET-MAD (137 atoms): 585 s on 16 vCPUs (AMD EPYC).", "a search for a step's saddles with the learned potential PET-MAD, 4 runs (137 to 153 atoms): 1,800 to 6,624 s each on 16 vCPUs (AMD EPYC, Intel Xeon).", "a search for a fragment's poses among spectators with the learned potential PET-MAD (153 atoms): 781 s on 16 vCPUs (Intel Xeon).", "rev-vdW-DF2 search for a saddle and its ends in our DFT code, with the learned potential PET-MAD choosing the steps, 3 runs (153 atoms): 12,779 to 32,873 s each on 16 vCPUs (AMD EPYC, Intel Xeon).", "r²SCAN+rVV10 single point on a slab in our DFT code, with a search for lower electronic states, 2 runs (116 to 153 atoms): 326 to 612 s each on 16 vCPUs (AMD EPYC, Intel Xeon).", "optB88-vdW single point on a slab in our DFT code, with a search for lower electronic states, 2 runs (116 to 153 atoms): 128 to 472 s each on 16 vCPUs (AMD EPYC, Intel Xeon).", "RPBE single point on a slab in our DFT code, with a search for lower electronic states, 2 runs (116 to 153 atoms): 71 to 96 s each on 16 vCPUs (AMD EPYC).", "rev-vdW-DF2 relaxation of a held top in our DFT code, with the learned potential PET-MAD choosing the steps, 3 runs (153 atoms): 193 to 325 s each on 16 vCPUs (AMD EPYC, Intel Xeon).", "rev-vdW-DF2 force constants of an adsorbate by finite differences in our DFT code, 7 runs (153 atoms): 1,030 to 3,815 s each on 16 vCPUs (AMD EPYC, Intel Xeon)."]}